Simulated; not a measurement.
{"formula": "Rb2CoS2", "space_group": "Ibam", "property": "dielectric response", "method": {"name": "r²SCAN+rVV10 finite displacements for the vibrations and the Born charges, by forces and Berry phases, and HSE06 perturbation theory for the electronic permittivity, at 0 K, in its magnetic order", "program": "dft", "known_error": "In our tests of this method on magnetic insulators in which HSE06 gave a value, most of them with a U, the electronic permittivity was typically 5% from the measured one (12 crystals, whose mean errors reached 10%), and the static one typically 7% (15, many measured at room temperature, whose mean errors reached 21%)."}, "notes": ["Perturbation theory here doesn't take r²SCAN with spin, so the electronic permittivity is HSE06's, on the same structure.", "The indices and the reflectance, at normal incidence, hold well below the gap and above the vibrations, and the polarisability is by Clausius and Mossotti's relation. A single permittivity is a mean over directions, and the single index and the reflectance follow from the mean electronic permittivity. The principal indices are listed lowest first, and the birefringence is their spread.", "Tensors have x along a and y in the plane of a and b, and a Born tensor is that of the atom at its site's listed position, with a row for each direction of the field.", "The listed frequencies are harmonic, at Γ and transverse, with each degenerate set given once. Stability away from Γ wasn't calculated.", "The remaining notes are on the crystal's structure and ground state.", "Without a U, the gap in r²SCAN+rVV10 of a compound with moments on an open d shell can be several times too narrow.", "r²SCAN+rVV10 can choose the wrong magnetic order, or give one to a crystal that really has none."], "structure": {"cell": {"a": 6.887, "b": 13.056, "c": 6.135}, "sites": [["Rb", "8j", 0.1609, 0.352, 0], ["Co", "4a", 0, 0, 0.25], ["S", "8j", 0.175, 0.0966, 0]], "relaxed_in": "r²SCAN+rVV10", "starting_structure": "a calculated one from the Materials Project"}, "values": {"static_permittivity": 6.85, "electronic_permittivity": 3.78, "ionic_permittivity": 3.08, "refractive_index": 1.94, "principal_refractive_indices": [1.86, 1.867, 2.093], "birefringence": 0.233, "reflectance_below_the_gap": 0.103, "electronic_polarisability_Å3_per_formula_unit": 15.8, "static_permittivity_tensor": [[6.78, 0, 0], [0, 5.88, 0], [0, 0, 7.9]], "electronic_permittivity_tensor": [[3.48, 0, 0], [0, 3.46, 0], [0, 0, 4.38]], "born_charges_e": [{"site": "Rb", "mean": 1.14, "tensor": [[1.2, 0.25, 0], [0.12, 1.17, 0], [0, 0, 1.06]]}, {"site": "Co", "mean": 1.48, "tensor": [[0.92, 0, 0], [0, 0.95, 0], [0, 0, 2.58]]}, {"site": "S", "mean": -1.88, "tensor": [[-1.66, -0.49, 0], [-0.47, -1.64, 0], [0, 0, -2.35]]}], "infrared_active_frequencies_cm-1": [64, 76, 97, 116, 122, 147, 161, 268, 279, 285], "permittivity_that_each_adds": [0.11, 0.14, 0.42, 0.74, 0.28, 0.15, 0.04, 0.75, 0.21, 0.23], "other_optical_frequencies_cm-1": [66, 69, 75, 82, 84, 89, 94, 108, 126, 131, 153, 160, 250, 253, 264, 295, 311], "highest_polar_longitudinal_frequency_cm-1": 331}, "ground_state": {"method": "r²SCAN+rVV10", "program": "dft", "energy_above_hull_meV_per_atom": 0, "magnetic_order": "antiferromagnetic"}, "notes_on_the_results": {"notes": ["Of the 3.08 that the ions add to the mean permittivity, 0.75 comes from the vibration at 268 cm⁻¹ (kinetic energy 55% S and 44% Co), 0.74 from that at 116 cm⁻¹ (51% Rb, 31% S and 18% Co) and 0.42 from that at 97 cm⁻¹ (41% Rb, 36% Co and 23% S). The lowest vibration that adds 0.1 or more is at 64 cm⁻¹ (88% Rb), and adds 0.11. The polar vibrations' mean frequency, weighted by what each adds and taken over inverse squares, is 126 cm⁻¹.", "The lowest optical vibration's kinetic energy is 88% Rb, and the highest one's 71% S and 28% Co.", "The structure's symmetry forbids piezoelectricity.", "For comparison, the crystal was relaxed again and calculated wholly in PBEsol, with a U of 3.32 eV on Co, without dispersion forces. Its volume there is the same. Its gap on the k-mesh is then 2.25 eV. That gives a mean electronic permittivity of 4.46 and a static one of 8.22, with the lowest vibration at 58 cm⁻¹. That relaxation, and any run in PBEsol with phonons or Berry phases, count in this record's times, but not in its values."]}, "run_times": {"this_property": ["r²SCAN+rVV10 finite-difference Γ-point phonons with their ground state (10 atoms, 48 k-points, spin-polarised): 20 min on 16 vCPUs (AMD EPYC).", "r²SCAN+rVV10 single point with Berry-phase polarisation, 11 runs (10 atoms, 5×5×5 k-mesh, spin-polarised): 16 to 29 s each on 16 vCPUs (AMD EPYC), summing to 3.8 min.", "HSE06 single point (10 atoms, 16 k-points, spin-polarised): 20 s on 16 vCPUs (AMD EPYC).", "HSE06 DFPT permittivity and Born charges with their ground state (10 atoms, 16 k-points, further k-points of its own for the field's response, spin-polarised): 2.1 min on 32 vCPUs (AMD EPYC).", "PBEsol+U single point, 5 runs (10 atoms, spin-polarised): from 8 s (32 k-points) to 20 s (147 k-points) on 4 vCPUs (AMD EPYC), summing to 55 s.", "PBEsol+U search for the lowest filling of the orbitals, 2 runs (10 atoms, 16 k-points, spin-polarised, light settings): 7 to 16 s each on 4 vCPUs (AMD EPYC).", "PBEsol+U relaxation (10 atoms, 32 k-points, spin-polarised, 4 steps): 17 s on 4 vCPUs (AMD EPYC).", "PBEsol+U single point with band energies, 2 runs (10 atoms, 147 k-points, spin-polarised): 13 s (bands at 62 k-points) and 18 s (bands at 65 k-points) on 16 vCPUs (AMD EPYC).", "PBEsol+U single point with band energies (10 atoms, 147 k-points, bands at 30 k-points, spin-polarised): 46 s on 4 vCPUs (AMD EPYC).", "PBEsol+U DFPT Γ-point phonons, permittivity and Born charges with their ground state (10 atoms, 48 k-points, further k-points of its own for the field's response, spin-polarised): 68 s on 16 vCPUs (AMD EPYC).", "Together these used 8.1 vCPU-hours."]}}